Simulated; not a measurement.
{"material": "NbRh on Si(001)", "family": "metallic compounds on silicon and germanium", "design": {"semiconductor": "Si", "face": "(001)", "contact": "NbRh"}, "name": "NbRh on Si(001)", "semiconductor": "Si", "semiconductor_face": "(001)", "contact": "NbRh", "contact_structure": "relaxed from COD 2310202", "contact_space_group": "P4/mmm", "spin": "none, so any magnetic order is left out", "terminating_element": null, "segregated_element": null, "method": "Periodic cells of alternating semiconductor and contact, each with two interfaces and its own orientation of the contact, which takes the strain. The learned potential PET-MAD chose each cell's endings and arrangement. Our DFT code then relaxed all but the semiconductor's middle in r²SCAN (PAW, 480 eV). A barrier joins r²SCAN's Fermi level to the bulk's HSE06 band edges through the electrostatic potential in that middle, with spin–orbit coupling in the valence edge. It and the interface energy are means of the cell's two interfaces. The interface energy is against the bulk semiconductor and the strained contact, whose strain energy is the learned potential's, at the chemical potentials given, which are in the middle of any range that is left free, and against the pure element for any added atoms. That with no reservoir has each cell at the potentials that favour it least, of those that the two crystals allow. A relaxation has settled once its forces are under 0.12 eV/Å and the next step promises under 0.03 eV, or once they are under 0.35 eV/Å and two steps have gained under 0.03 eV.", "check_against_measurements": {"summary": "This method failed its comparison with measurements on such contacts. Against published barriers of 12 compound contacts on Si and Ge, half of them sputtered nitrides and most with one reading, it was 0.30 eV off (root mean square). The difference between two contacts was 0.36 eV off, which is worse than the 0.26 eV of predicting none, and had the right sign in only 7 of 18 pairs that differ by 0.2 eV or more. Three of the nitrides, including the worst miss, had an amorphous layer at the interface, which the calculation lacks, but it fails without them too. SiGe and interface energies are unchecked. So these values are this method's, and aren't known to be a real contact's.", "properties": {}}, "notes": ["every interface is clean and at 0 K; the search lets the outer 3 to 4 Å of each crystal mix, which for a reactive metal can take up most or all of the contact, as that may be only 11 Å thick", "the search is short and can miss the lowest arrangement, and the barriers have no image lowering or band bending", "the k-mesh is shifted to leave out the zone's centre, so states at a band's very edge aren't sampled; a negative barrier means that the Fermi level lies in the band, and its size is rough", "VASP supplied the band edges' small steps from the k-mesh to the true extrema, and the spin–orbit shift"], "caution": "Some of these results are doubtful; see the notes after them.", "electron_barrier_eV": 0.36, "hole_barrier_eV": 0.76, "hse06_band_gap_eV": 1.12, "interface_energy_J_per_m2": -0.54, "interface_energy_with_no_reservoir_J_per_m2": 0.07, "values_are": "means over the cells", "cells_without_a_result": 0, "barrier_standard_error_eV": 0.21, "barrier_standard_error_is": "from the difference between a cell's two interfaces", "chemical_potentials_against_the_elements_eV": {"Si": 0.0, "Nb": -0.45, "Rh": -0.45}, "cells": [{"contact_face": "(110)", "contact_strains_percent": [-0.1, -4.5], "area_angstrom2": 59.2, "formula": "Nb21Rh31Si72", "electron_barrier_eV": 0.36, "hole_barrier_eV": 0.76, "interface_energy_J_per_m2": -0.54, "rough_electron_barriers_at_the_semiconductors_upper_and_lower_faces_from_the_field_in_its_middle_eV": [0.15, 0.57], "depth_of_the_deepest_atom_whose_bonding_differs_from_the_bulks_angstrom": 4.1, "k_mesh": [4, 4, 1], "largest_force_eV_per_angstrom": 0.084, "relaxation_settled": true, "thickest_mixed_layer_angstrom": 2.6, "contact_atoms": 52, "contact_atoms_over_3.6_angstrom_from_the_semiconductors": 23, "structure_from_the_learned_potential": {"lattice_angstrom": [[7.693, 0.0, 0.0], [0.0, 7.693, 0.0], [-1.817, -0.282, 35.963]], "species": ["Nb", "Rh", "Rh", "Nb", "Rh", "Rh", "Nb", "Nb", "Si", "Si", "Si", "Si", "Rh", "Rh", "Si", "Rh", "Si", "Si", "Nb", "Rh", "Si", "Rh", "Si", "Si", "Si", "Si", "Si", "Si", "Si", "Si", "Si", "Si", "Si", "Si", "Si", "Si", "Si", "Si", "Si", "Si", "Si", "Si", "Si", "Si", "Si", "Si", "Si", "Si", "Si", "Si", "Si", "Si", "Si", "Si", "Si", "Si", "Si", "Si", "Si", "Si", "Si", "Si", "Si", "Si", "Si", "Si", "Si", "Si", "Si", "Si", "Si", "Si", "Si", "Si", "Si", "Si", "Si", "Si", "Si", "Si", "Si", "Si", "Rh", "Rh", "Rh", "Rh", "Rh", "Rh", "Si", "Si", "Si", "Si", "Nb", "Nb", "Rh", "Rh", "Rh", "Rh", "Nb", "Nb", "Nb", "Nb", "Nb", "Nb", "Rh", "Rh", "Rh", "Rh", "Nb", "Nb", "Nb", "Nb", "Rh", "Rh", "Rh", "Rh", "Nb", "Nb", "Nb", "Nb", "Rh", "Rh", "Rh", "Rh"], "cartesian_positions_angstrom": [[5.546, 2.43, -15.246], [0.208, 4.023, -15.122], [4.142, 0.101, -15.103], [5.651, 5.589, -15.151], [7.177, 0.216, -15.061], [3.325, 4.05, -15.019], [1.745, 6.382, -14.959], [1.973, 1.737, -14.881], [7.541, 2.17, -13.545], [1.705, 4.325, -13.206], [5.61, 0.047, -13.203], [5.522, 3.942, -13.124], [7.315, 5.855, -13.007], [4.067, 1.946, -12.94], [2.468, 0.127, -12.886], [3.778, 5.888, -12.873], [0.209, 0.073, -11.838], [3.533, 3.896, -11.469], [1.647, 2.196, -11.485], [6.383, 1.99, -11.419], [0.068, 4.094, -11.326], [5.605, 4.929, -10.954], [4.009, 1.175, -10.565], [3.78, 6.464, -10.461], [7.612, 6.212, -9.954], [0.043, 1.054, -9.654], [5.643, 1.907, -8.904], [2.015, 5.843, -8.944], [2.13, 1.928, -8.912], [5.634, 5.776, -8.711], [1.989, 3.886, -7.573], [1.946, 7.71, -7.499], [5.765, 3.806, -7.469], [5.7, 0.037, -7.448], [3.845, 3.843, -6.116], [3.814, 0.004, -6.078], [0.046, 3.839, -6.162], [-0.009, 0.008, -6.138], [3.846, 5.77, -4.76], [3.846, 1.923, -4.76], [0.0, 5.77, -4.76], [0.0, 1.923, -4.76], [5.77, 1.923, -3.4], [5.77, 5.77, -3.4], [1.923, 1.923, -3.4], [1.923, 5.77, -3.4], [5.77, 3.846, -2.04], [5.77, 7.693, -2.04], [1.923, 3.846, -2.04], [1.923, 7.693, -2.04], [0.0, 0.0, -0.68], [0.0, 3.846, -0.68], [3.846, 0.0, -0.68], [3.846, 3.846, -0.68], [0.0, 1.923, 0.68], [0.0, 5.77, 0.68], [3.846, 1.923, 0.68], [3.846, 5.77, 0.68], [1.923, 5.77, 2.04], [1.923, 1.923, 2.04], [5.77, 5.77, 2.04], [5.77, 1.923, 2.04], [1.923, 7.693, 3.4], [1.923, 3.846, 3.4], [5.77, 7.693, 3.4], [5.77, 3.846, 3.4], [3.846, 3.846, 4.76], [3.846, 0.0, 4.76], [0.0, 3.846, 4.76], [0.0, 0.0, 4.76], [3.848, 5.755, 6.1], [3.84, 1.932, 6.125], [7.699, 5.778, 6.123], [7.685, 1.909, 6.1], [1.878, 1.947, 7.456], [5.738, 5.814, 7.451], [5.797, 1.964, 7.462], [1.962, 5.79, 7.464], [5.626, -0.004, 8.82], [5.889, 3.852, 8.819], [2.014, -0.019, 8.83], [1.811, 3.824, 8.831], [7.69, 5.526, 9.026], [3.821, 1.68, 9.029], [6.224, 1.879, 10.281], [2.396, 5.701, 10.293], [5.287, 5.724, 10.296], [1.422, 1.854, 10.295], [7.652, 7.628, 10.33], [3.864, 3.781, 10.333], [7.688, 3.774, 10.645], [3.826, 7.619, 10.642], [3.827, 2.133, 12.254], [7.682, 5.98, 12.248], [5.445, 7.621, 12.409], [6.057, 3.768, 12.403], [1.61, 3.765, 12.411], [2.217, 7.61, 12.412], [7.675, 1.51, 12.522], [3.834, 5.354, 12.53], [3.83, 7.688, 14.582], [3.83, 3.656, 14.609], [7.677, 7.502, 14.563], [7.677, 3.842, 14.563], [5.792, 1.838, 14.484], [5.716, 5.676, 14.48], [1.873, 1.83, 14.488], [1.952, 5.676, 14.487], [3.828, 5.559, 16.621], [3.84, 1.938, 16.672], [7.679, 5.806, 16.638], [7.671, 1.684, 16.61], [5.653, 7.596, 16.628], [5.904, 3.751, 16.65], [2.01, 7.6, 16.645], [1.763, 3.738, 16.648], [3.831, 3.78, 18.632], [3.846, 7.538, 18.652], [7.676, 3.726, 18.757], [7.669, 7.611, 18.752], [5.797, 5.68, 18.799], [5.786, 1.822, 18.81], [1.851, 5.654, 18.811], [1.876, 1.823, 18.8]]}, "structure_relaxed_in_r2scan": {"lattice_angstrom": [[7.693, 0.0, 0.0], [0.0, 7.693, 0.0], [-1.824, -0.276, 35.767]], "species": ["Nb", "Rh", "Rh", "Nb", "Rh", "Rh", "Nb", "Nb", "Si", "Si", "Si", "Si", "Rh", "Rh", "Si", "Rh", "Si", "Si", "Nb", "Rh", "Si", "Rh", "Si", "Si", "Si", "Si", "Si", "Si", "Si", "Si", "Si", "Si", "Si", "Si", "Si", "Si", "Si", "Si", "Si", "Si", "Si", "Si", "Si", "Si", "Si", "Si", "Si", "Si", "Si", "Si", "Si", "Si", "Si", "Si", "Si", "Si", "Si", "Si", "Si", "Si", "Si", "Si", "Si", "Si", "Si", "Si", "Si", "Si", "Si", "Si", "Si", "Si", "Si", "Si", "Si", "Si", "Si", "Si", "Si", "Si", "Si", "Si", "Rh", "Rh", "Rh", "Rh", "Rh", "Rh", "Si", "Si", "Si", "Si", "Nb", "Nb", "Rh", "Rh", "Rh", "Rh", "Nb", "Nb", "Nb", "Nb", "Nb", "Nb", "Rh", "Rh", "Rh", "Rh", "Nb", "Nb", "Nb", "Nb", "Rh", "Rh", "Rh", "Rh", "Nb", "Nb", "Nb", "Nb", "Rh", "Rh", "Rh", "Rh"], "cartesian_positions_angstrom": [[5.551, 2.422, -15.248], [0.184, 4.055, -15.082], [4.124, 0.161, -15.109], [5.657, 5.682, -15.117], [7.222, 0.262, -15.05], [3.397, 4.078, -15.019], [1.74, 6.396, -14.942], [1.96, 1.797, -14.912], [7.56, 2.213, -13.53], [1.732, 4.396, -13.17], [5.624, 0.086, -13.171], [5.558, 3.984, -13.113], [7.388, 5.907, -12.982], [4.093, 1.998, -12.942], [2.51, 0.205, -12.897], [3.798, 5.951, -12.916], [0.217, 0.154, -11.892], [3.548, 3.952, -11.515], [1.655, 2.27, -11.51], [6.392, 2.024, -11.443], [0.05, 4.122, -11.291], [5.611, 5.026, -10.97], [3.996, 1.228, -10.554], [3.797, 6.512, -10.463], [7.571, 6.297, -9.942], [0.038, 1.106, -9.678], [5.614, 1.903, -8.879], [2.003, 5.832, -8.997], [2.149, 1.914, -8.898], [5.599, 5.777, -8.713], [1.989, 3.896, -7.586], [1.952, 7.686, -7.505], [5.772, 3.813, -7.464], [5.684, 0.031, -7.441], [3.846, 3.842, -6.122], [3.812, -0.0, -6.075], [0.054, 3.836, -6.164], [-0.01, 0.007, -6.151], [3.846, 5.77, -4.76], [3.846, 1.923, -4.76], [0.0, 5.77, -4.76], [0.0, 1.923, -4.76], [5.77, 1.923, -3.4], [5.77, 5.77, -3.4], [1.923, 1.923, -3.4], [1.923, 5.77, -3.4], [5.77, 3.846, -2.04], [5.77, 7.693, -2.04], [1.923, 3.846, -2.04], [1.923, 7.693, -2.04], [0.0, 0.0, -0.68], [0.0, 3.846, -0.68], [3.846, 0.0, -0.68], [3.846, 3.846, -0.68], [0.0, 1.923, 0.68], [0.0, 5.77, 0.68], [3.846, 1.923, 0.68], [3.846, 5.77, 0.68], [1.923, 5.77, 2.04], [1.923, 1.923, 2.04], [5.77, 5.77, 2.04], [5.77, 1.923, 2.04], [1.923, 7.693, 3.4], [1.923, 3.846, 3.4], [5.77, 7.693, 3.4], [5.77, 3.846, 3.4], [3.846, 3.846, 4.76], [3.846, 0.0, 4.76], [0.0, 3.846, 4.76], [0.0, 0.0, 4.76], [3.855, 5.761, 6.081], [3.838, 1.931, 6.137], [7.701, 5.776, 6.144], [7.685, 1.914, 6.081], [1.861, 1.953, 7.461], [5.723, 5.834, 7.466], [5.812, 1.989, 7.46], [1.989, 5.797, 7.468], [5.616, 0.03, 8.796], [5.905, 3.869, 8.803], [2.025, -0.004, 8.805], [1.83, 3.836, 8.811], [7.71, 5.544, 8.999], [3.828, 1.718, 9.004], [6.278, 1.888, 10.132], [2.458, 5.716, 10.134], [5.259, 5.744, 10.13], [1.389, 1.863, 10.137], [7.662, 7.616, 10.456], [3.874, 3.776, 10.465], [7.702, 3.776, 10.625], [3.831, 7.63, 10.624], [3.838, 1.942, 12.23], [7.687, 5.79, 12.214], [5.724, 7.65, 12.258], [5.801, 3.798, 12.258], [1.89, 3.793, 12.257], [1.954, 7.639, 12.26], [7.686, 1.8, 12.516], [3.845, 5.648, 12.524], [3.843, 7.728, 14.406], [3.842, 3.718, 14.454], [7.687, 7.559, 14.418], [7.691, 3.878, 14.369], [5.777, 1.874, 14.382], [5.757, 5.721, 14.377], [1.904, 1.871, 14.382], [1.926, 5.718, 14.376], [3.824, 5.662, 16.47], [3.859, 1.938, 16.517], [7.704, 5.802, 16.496], [7.676, 1.794, 16.477], [5.745, 7.641, 16.495], [5.843, 3.802, 16.492], [1.949, 7.646, 16.487], [1.842, 3.786, 16.485], [3.851, 3.842, 18.486], [3.856, 7.576, 18.478], [7.681, 3.785, 18.63], [7.691, 7.666, 18.613], [5.809, 5.73, 18.629], [5.785, 1.874, 18.665], [1.867, 5.699, 18.634], [1.912, 1.87, 18.61]]}}], "notes_on_the_results": {"notes": ["in its cell the two crystals have mixed, so the interface isn't abrupt: the barrier there is that of the mixed layer found, and not of the contact's own crystal and face, and the interface energy includes the heat of that reaction, as far as this thin cell and short search let it go", "the search could add or remove atoms at the chemical potentials given, as if from a reservoir, and the interface energy includes what that gained; had the two crystals been their only source, with pure elements left over, the same cells would give 0.07 J/m², or less if those elements reacted in turn"]}, "run_times": ["structure search with the learned potential PET-MAD, 9 runs (92 to 184 atoms): 563 to 863 s each on 16 vCPUs (AMD EPYC).", "r²SCAN relaxation in our DFT code (124 atoms): 299 s on 16 vCPUs (AMD EPYC).", "r²SCAN single point in our DFT code (124 atoms): 554 s on 16 vCPUs (AMD EPYC)."]}